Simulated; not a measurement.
{"formula": "Ni3Sn", "space_group": "Pm-3m", "property": "vacancy", "of": {"defect": "Sn vacancy", "ends_as": "Ni on Sn's site, 4.5 Å from a vacancy of Ni", "charge": 0}, "method": {"name": "r²SCAN supercell, relaxed in a fixed cell", "program": "dft", "known_error": "In 25 pure metals the vacancy's energy was 0.3 eV from the measured one on average and up to 1.1 eV off; no alloy or metallic compound was checked, and of magnetic compounds only two oxides, whose O vacancies were 0.3 and 0.9 eV too high."}, "notes": ["Those differ slightly, which adds to the error of any difference between the runs, and can by itself fail a check.", "It is in a supercell of 64 atoms that repeats every 10.4 Å.", "In the compound the chemical potential of Sn is at most its element's, and wherever it is lower, the vacancy costs less by as much.", "The values leave out spin–orbit coupling."], "caution": "Some of these results are doubtful; see the notes after them.", "values": {"formation_energy_with_its_atom_put_in_its_element_eV": 2.34, "the_same_with_no_atom_moved_eV": 3.49, "element_as": "grey Sn (space group Fd-3m)", "change_of_net_moment_muB": null}, "structure": {"cell": {"a": 3.688}, "sites": [["Ni", "3c", 0, 0.5, 0.5], ["Sn", "1a", 0, 0, 0]], "relaxed_in": "r²SCAN", "starting_structure": "a measured one from the Crystallography Open Database"}, "ground_state": {"method": "r²SCAN", "program": "dft", "energy_above_hull_meV_per_atom": 6, "magnetic_order": "none"}, "notes_on_the_results": {"notes": ["Relaxing moves the nearest atoms: 12 Ni by 0.08 Å inwards on average. One Ni atom moves into the empty site and leaves its own, so the defect is an antisite, 4.5 Å from a vacancy of Ni. The distances that shorten by 0.4 Å or more, to under 3.6 Å, are 2 Ni–Ni from 5.22 to 2.51 Å, 1 Ni–Ni from 6.39 to 2.52 Å, 2 Ni–Ni from 5.83 to 2.53 Å, 2 Ni–Ni from 6.90 to 2.53 Å, 2 Ni–Ni from 4.52 to 2.54 Å and 1 Ni–Ni from 3.69 to 2.54 Å.", "A learned potential (PET-OMat) gave DFT its first guess, and found no other low minimum by pushing the atoms around this vacancy. The potential also relaxed nearby atoms of other elements into the empty site. Only its lowest result was a further starting structure for DFT, with one Ni moved in from 4.5 Å away, though the nearest Ni lies at 2.6 Å. That led to the lowest form. A form with the site still empty could persist behind a barrier, which wasn't calculated. Such a search can miss a still lower form. Also relaxed: the same site from its first guess, 0.81 eV higher (its largest move is Ni's 0.10 Å).", "It came out with a moment of 6.3 μB, which isn't settled, since r²SCAN gives false moments to some non-magnetic metals."]}, "run_times": {"this_property": ["The learned potential PET-OMat, relaxations of a supercell with a vacancy (63 atoms, 1 defect position): 34 s on 16 vCPUs (AMD EPYC).", "r²SCAN relaxation in a fixed cell, 5 runs (3×3×3 k-mesh, 4 steps): from 20 s (63 atoms) to 8.1 min (63 atoms, spin-polarised) on 16 vCPUs, summing to 15 min.", "r²SCAN single point, 8 runs (63 atoms, spin-polarised): from 31 s to 7.5 min (both of those: 3×3×3 k-mesh) on 16 vCPUs, summing to 27 min.", "r²SCAN single point, 2 runs (4 atoms): 4 s (432 k-points) and 6 s (3,456 k-points) on 4 vCPUs (AMD EPYC).", "r²SCAN single point (63 atoms, 6×6×6 k-mesh, spin-polarised): 9.4 min on 32 vCPUs (Intel Xeon).", "r²SCAN single point, with its SCF unconverged, 2 runs (63 atoms, 3×3×3 k-mesh, spin-polarised): 28 to 29 min each on 16 vCPUs (AMD EPYC).", "r²SCAN single point, 2 runs (63 atoms, 3×3×3 k-mesh, spin-polarised): 25 to 29 min each on 32 vCPUs.", "r²SCAN single point (63 atoms, 3×3×3 k-mesh, spin-polarised): 37 min on 16 vCPUs (Intel Xeon).", "Together these used 71 vCPU-hours.", "Its runs, timed or not, include those on the perfect crystal, but not any shared ones behind its element's energy.", "Besides those, the learned potential PET-OMat, relaxations with an atom of another element moved into the empty site: 5 min on 16 vCPUs (AMD EPYC), for 64 vacancies at once."]}}